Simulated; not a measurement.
{"formula": "Y2TiRh4As3", "space_group": "P-4m2", "property": "plasma frequency and Fermi velocity", "method": {"name": "r²SCAN", "program": "The DFT code and BoltzTraP2 26.3.1", "known_error": "In our tests on 28 metals, its plasma frequencies missed the measured ones by 13% in the median and were mostly too high, most of all in the magnets Fe and FeSn, at 1.7 and 2.6 times the measured."}, "notes": ["BoltzTraP2 interpolated the bands from 288 irreducible k-points. The sums over the Fermi surface are at 300 K, without spin–orbit coupling. The plasma frequency is Drude's, unscreened. All electrons are taken to have one mean free path λ, which isn't calculated. Correlations that make electrons heavier are left out."], "values": {"plasma_frequency_eV": 2.05, "rms_fermi_velocity_1e5_m_per_s": 2.2, "resistivity_times_mean_free_path_1e-16_ohm_m2": 28.0, "lowest_plasma_frequency_eV": 2.0, "highest_plasma_frequency_eV": 2.08, "resistivity_times_mean_free_path_along_best_axis_1e-16_ohm_m2": 27.8, "resistivity_times_mean_free_path_along_worst_axis_1e-16_ohm_m2": 28.5}, "structure": {"cell": {"a": 4.025, "c": 10.818}, "sites": [["Y", "2g", 0, 0.5, 0.2692], ["Ti", "1a", 0, 0, 0], ["Rh", "1c", 0.5, 0.5, 0.5], ["Rh", "1d", 0, 0, 0.5], ["Rh", "2g", 0, 0.5, 0.861], ["As", "1b", 0.5, 0.5, 0], ["As", "2g", 0, 0.5, 0.6385]], "relaxed_in": "r²SCAN", "starting_structure": "a calculated one from the Alexandria database"}, "ground_state": {"method": "r²SCAN", "program": "dft", "energy_above_hull_meV_per_atom": 103, "magnetic_order": "none"}, "notes_on_the_results": {"notes": ["The plasma frequency is 2.08 eV in the ab plane and 2.00 along c, with a root mean square of 2.05. On their own k-mesh, these sums have 0.58 states per eV and atom at the Fermi level.", "The resistivity times λ is 27.8 × 10⁻¹⁶ Ω m² in the ab plane and 28.5 along c, with a harmonic mean of 28.0."]}, "run_times": {"this_property": ["r²SCAN single point with band energies (10 atoms, 256 k-points, bands at 50 k-points): 26 s on 4 vCPUs (Intel Xeon).", "r²SCAN single point with band energies, 4 runs (10 atoms, 256 k-points): from 13 s (bands at 126 k-points) to 34 s (bands at 320 k-points) on 16 vCPUs, summing to 78 s.", "BoltzTraP2, band interpolation and Boltzmann transport, 3 runs (10 atoms, 6 bands): from 3 s (50 irreducible k-points) to 4 s (288 irreducible k-points) on 4 vCPUs (AMD EPYC), summing to 10 s.", "Together these used 23 vCPU-minutes."]}}